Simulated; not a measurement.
{"formula": "BaMg5Ge2", "space_group": "Immm", "property": "optical response and colour of a metal", "method": {"name": "r²SCAN", "program": "dft", "known_error": "In our tests on 21 metals, its reflectance near 633 nm missed the measured one by 4 percentage points in the median, but by 19 to 28 in copper, TiN and AuAl₂, and in an earlier test by 38 in VN."}, "notes": ["The spectrum is that of independent particles, without local fields or spin–orbit coupling. The free electrons' damping isn't calculated, but taken as 0.1 eV. The transitions between bands are smeared by 0.1 eV, and their lifetimes, which would smooth peaks and dips, are left out.", "A reflectance is a flat surface's at normal incidence, and the colour is that of its mirror reflection in daylight. They and ε are means over polarisations. The film is free-standing and has that mean ε, and the sunlight is AM1.5G. The sphere is far smaller than the wavelength, and a value for a range is a mean over photon energy.", "The lowest plasmon is taken as the first energy at which ε₁ rises through zero with an ε₂ under 2, or under 5 if that zero is sharp. The strongest peak of energy loss can lie far higher. Over 8 eV ε₁ often grazes zero, so the plasmon can be many eV wide, and another zero could have counted. Its energy hasn't been tested against measurement."], "values": {"unscreened_plasma_energy_of_free_electrons_eV": 1.88, "least_unscreened_plasma_energy_over_polarisations_eV": 1.6, "polarisation_of_plasmon_and_onset": "along b", "lowest_plasmon_eV": 11.29, "interband_onset_eV": null, "reflectance_percent": {"450 nm": 58, "550 nm": 55, "633 nm": 52, "650 nm": 52}, "permittivity_at_633_nm": {"ε1": 11, "ε2": 24}, "interband_ε2": {"0.5 eV": 27, "0.75 eV": 25, "1 eV": 27, "1.25 eV": 22, "1.5 eV": 23, "2 eV": 25, "3 eV": 19, "5 eV": 3.8}, "colour_CIELAB": {"L*": 79, "a*": -1, "b*": -3, "C*": 3}, "sunlight_absorbed_by_an_opaque_piece_percent": 46, "daylight_through_a_10_nm_film_percent": 17, "width_of_hyperbolic_range_eV": 0.0, "absorption_of_a_small_sphere_in_water_um2_per_um3": {"400 to 700 nm": 11, "700 to 1350 nm": 4.0}, "mean_interband_ε2_from_800_to_2500_nm": 25}, "structure": {"cell": {"a": 4.401, "b": 8.099, "c": 10.891}, "sites": [["Ba", "2a", 0, 0, 0], ["Mg", "2d", 0.5, 0, 0.5], ["Mg", "8l", 0, 0.1838, 0.3488], ["Ge", "4j", 0.5, 0, 0.2485]], "relaxed_in": "r²SCAN", "starting_structure": "a calculated one from the Alexandria database"}, "ground_state": {"method": "r²SCAN", "program": "dft", "energy_above_hull_meV_per_atom": 27, "magnetic_order": "none"}, "notes_on_the_results": {"notes": ["The free electrons' plasma energy is 1.88 eV (1.6 along a, 2.0 along b and 2.0 along c). The plasmon is given for light polarised along b, where the crystal conducts best. That polarisation's ε₁ first rises through zero at 0.25 eV, but with an ε₂ of 42 that is too damped to count as a plasmon. The lowest zero that is sharp, or has little loss, is the plasmon at 11.29 eV.", "Up to 8 eV, the mean ε₂ of the transitions between bands has local peaks of 29 at 0.4 eV and 27 at 2.1 eV. For light polarised along b, the ε₂ of the transitions between bands is already over 1 at 0.3 eV, the lowest energy that is looked at, so no onset is given. A clear window, in which it stays under 1 just above the plasmon, is looked for only where the plasmon lies under 5 eV.", "At 633 nm, depending on the polarisation, it reflects 55% along a, 55% along b and 47% along c, a contrast of 7 points by the unrounded values.", "The absorption of a small sphere of it in water has no strong, clear peak between 0.5 and 5 eV, but rises to 121 μm² per μm³ by 5 eV. The sphere's plasmon needs ε₁ near −3.5 and a small ε₂.", "From 2.22 eV to 2.83 eV, ε₁ is negative for one polarisation and positive for another. But to count as hyperbolic it has to be larger in size than ε₂ in both, and no such range is 0.05 eV wide. Within that stretch it comes nearest at 2.45 eV, where ε is 0.67 + 23i along a, −4.5 + 26i along b and 3.6 + 21i along c."]}, "run_times": {"this_property": ["r²SCAN single point with independent-particle optics (8 atoms, 320 k-points, 80-point k-mesh for the optics, 105 bands, k·p interpolation between the k-points): 82 s on 4 vCPUs (AMD EPYC)."]}}